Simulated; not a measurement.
{"formula": "C11H12N2O9", "space_group": "P-1", "property": "Bader charges", "method": {"name": "r²SCAN+rVV10, with Bader's analysis of the density", "program": "our DFT code", "known_error": "In our tests on over 100 crystals, our DFT code's and VASP's mean charges of an element differed by 0.01 e in the median, and by about 0.3 e at most, in perchlorates, where our DFT code's match a calculation with all the electrons."}, "notes": ["Sites are numbered by element in the order of the structure's list, and are given only where an element's atoms differ by 0.05 e or more.", "A Bader charge is not an oxidation state: in a salt it's usually smaller, and in an alloy it also counts how the atoms share the space.", "Our own script averages the atoms' charges, and gives any maximum of the density on a bond between two like atoms of a non-metal or metalloid to those atoms.", "The remaining notes are on the crystal's structure and ground state.", "In a crystal of molecules, the gap in r²SCAN+rVV10 was typically 35 to 45% narrower than by G₀W₀ in our tests."], "structure": {"cell": {"a": 6.302, "b": 9.598, "c": 10.391, "alpha": 79.38, "beta": 79.33, "gamma": 83.82}, "sites": [["C", "2i", 0.0538, 0.1722, 0.0729], ["C", "2i", 0.2235, 0.7447, 0.3601], ["C", "2i", 0.2395, 0.1638, 0.9589], ["C", "2i", 0.2341, 0.8757, 0.3956], ["C", "2i", 0.2335, 0.617, 0.4531], ["C", "2i", 0.2571, 0.2928, 0.177], ["C", "2i", 0.2478, 0.6289, 0.5858], ["C", "2i", 0.2497, 0.8814, 0.5256], ["C", "2i", 0.256, 0.7598, 0.621], ["C", "2i", 0.2632, 0.4976, 0.6836], ["C", "2i", 0.4467, 0.285, 0.0655], ["H", "2i", 0.0408, 0.92, 0.9097], ["H", "2i", 0.0518, 0.7309, 0.9498], ["H", "2i", 0.1546, 0.3912, 0.1559], ["H", "2i", 0.1846, 0.1711, 0.8644], ["H", "2i", 0.2274, 0.9717, 0.322], ["H", "2i", 0.2479, 0.4198, 0.5048], ["H", "2i", 0.27, 0.7677, 0.7212], ["H", "2i", 0.3121, 0.2902, 0.2709], ["H", "2i", 0.3008, 0.4195, 0.8618], ["H", "2i", 0.3423, 0.0652, 0.9776], ["H", "2i", 0.4467, 0.8114, 0.913], ["H", "2i", 0.541, 0.3774, 0.0472], ["O", "2i", 0.1328, 0.1733, 0.1929], ["O", "2i", 0.2042, 0.86, 0.1482], ["O", "2i", 0.1873, 0.632, 0.188], ["O", "2i", 0.2341, 0.4911, 0.4203], ["O", "2i", 0.2629, 0.1245, 0.4776], ["O", "2i", 0.2702, 0.3788, 0.652], ["O", "2i", 0.2723, 0.516, 0.8039], ["O", "2i", 0.2713, 0.0202, 0.6805], ["O", "2i", 0.3713, 0.2811, 0.944], ["N", "2i", 0.2042, 0.7449, 0.2228], ["N", "2i", 0.2618, 0.018, 0.564]], "relaxed_in": "r²SCAN+rVV10", "starting_structure": "a measured one from the Crystallography Open Database"}, "values": {"mean_charges_e": {"C": 0.45, "H": 0.18, "O": -0.87, "N": 0.36}, "charges_of_unlike_sites_e": {"C1": 0.49, "C2": 0.3, "C3": 0.44, "C4": 0.05, "C5": 0.73, "C6": 0.49, "C7": 0.02, "C8": 0.28, "C9": 0.06, "C10": 1.67, "C11": 0.45, "H1": 0.06, "H2": 0.03, "H3": 0.04, "H4": 0.09, "H5": 0.21, "H6": 0.65, "H7": 0.15, "H8": 0.07, "H9": 0.66, "H10": 0.04, "H11": 0.04, "H12": 0.06, "O1": -1.11, "O2": -0.49, "O3": -0.48, "O4": -1.19, "O5": -0.5, "O6": -1.22, "O7": -1.24, "O8": -0.48, "O9": -1.12}, "mean_basin_volumes_Å3": {"C": 8.1, "H": 5.2, "O": 15.0, "N": 6.9}}, "ground_state": {"method": "r²SCAN+rVV10", "program": "our DFT code", "energy_above_hull_meV_per_atom": 414, "magnetic_order": "none"}, "notes_on_the_results": {"notes": ["The remaining notes are on the crystal's structure and ground state.", "Its volume ends 9% smaller than in the measured structure from which it began. The calculation leaves out thermal and zero-point expansion."]}, "run_times": {"this_property": ["Our DFT code, r²SCAN+rVV10 single point with Bader charges (68 atoms, 72 k-points): 74 s on 16 vCPUs (Intel Xeon)."]}}